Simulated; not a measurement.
{"formula": "Ba6SrZr(BO3)6", "space_group": "R-3", "property": "point defect", "of": {"defect": "F on O's site", "site": ["O", "18f", 0.0377, 0.8692, 0.1605]}, "method": {"name": "r²SCAN supercell at one k-point, searched from several starting structures in PBEsol, relaxed in VASP, given its energies by single points in our DFT code, corrected for its size, and set against HSE06's band edges", "program": "VASP 6.6.1 for the supercells' structures, with our DFT code for their energies, our DFT code for the band edges and the permittivity, and pydefect 0.10.1 for the correction", "known_error": "Twenty donors' levels were 0.15 eV from measured ones on average, but the seven deeper than 0.1 eV were 0.4 off and the worst 1.4; formation energies were 0.5 eV off for Schottky and Frenkel pairs, nearly all in halides, and a like calculation of neutral oxygen vacancies was 0.8 eV off. All those tests but the oxygen vacancies' had VASP's energies for the supercells, and not our DFT code's. The cells weren't relaxed again in our DFT code, which would usually change the energies only slightly."}, "notes": ["The remaining notes are on the crystal's structure and ground state.", "The gap in r²SCAN is typically 20 to 30% too narrow, by our tests."], "caution": "Some of these results are doubtful; see the notes after them.", "structure": {"cell": {"a": 12.982, "c": 9.627}, "sites": [["Ba", "18f", 0.0371, 0.4678, 0.3092], ["Sr", "3a", 0, 0, 0], ["Zr", "3b", 0, 0, 0.5], ["B", "18f", 0.0596, 0.1925, 0.2433], ["O", "18f", 0.0092, 0.2575, 0.1995], ["O", "18f", 0.0377, 0.8692, 0.1605], ["O", "18f", 0.0423, 0.1517, 0.3822]], "relaxed_in": "r²SCAN", "starting_structure": "a calculated one from the Materials Cloud three-dimensional crystals database, as copied in the data set Massive Atomic Diversity"}, "values": {"host_band_gap_eV": 5.88, "stable_charges": [1], "further_charges_may_be_stable": true, "transition_levels": [], "formation_energy_with_fermi_level_at_valence_band_top_eV": {"+1": -2.48}, "formation_energy_with_fermi_level_in_mid_gap_eV": 0.46, "growth_for_these_energies": {"favours_the_defect": "most", "chemical_potentials_from_elements_at_0_K_eV": {"F": -5.17, "O": -4.42}, "in_equilibrium_with": ["solid ZrB₂ from the Materials Project", "solid BaF₂ from the Materials Project", "solid SrF₂ from the Materials Project", "solid Ba₂SrB₁₈ from the Materials Project", "solid Ba₃B₆O₁₁F₂ from the Materials Project"]}}, "ground_state": {"method": "r²SCAN", "program": "our DFT code", "energy_above_hull_meV_per_atom": 0, "magnetic_order": "none"}, "notes_on_the_results": {"notes": ["Charges from +1 to −3 were calculated, in a supercell of 64 atoms whose images lie 9.9 Å apart. There, at one mean-value k-point, away from Γ, VASP relaxed 20 defect structures with PBEsol, and then, with r²SCAN, the best at each charge that the defect held. A relaxation stops, often at its first step in the second functional, once it is predicted to gain under 4 meV more in the first or 8 meV in the second, and that gain is counted. One that runs out of steps may have up to 50 meV left. The size correction (after Kumagai and Oba) uses a static permittivity of 11.6 to 12.1 by axis. Of three sites it is on the one that is lowest at a charge of +1, by 0.01 and 0.47 eV in PBEsol. Its other charges were started only there, and on another site its levels may differ.", "Aligned by the mean electrostatic potential, HSE06's valence-band top lies 0.82 eV below r²SCAN's, and its conduction-band bottom 0.39 eV above r²SCAN's, whose gap is 4.66 eV with the supercell's settings. Unless it is said below, a deep level stays put while those edges move, so its depth changes by that edge's shift.", "The formation energies and levels are from single points in our DFT code with r²SCAN, at the same k-point, on the structures that VASP relaxed: the perfect cell's and the defect's at charges of +1, 0, −1, −2 and −3. The elements' energies are our DFT code's too, as the chemical potentials are. The structures, the spins, the orbitals that decide which states count and the relaxation that follows a capture are VASP's. So are r²SCAN's own gap and band edges above.", "At a charge of +1, it has 1 B at 1.48 Å, where O had 1 B at 1.37 Å. At a charge of −1, it has 1 Sr at 2.41 Å, 3 Ba at 2.63 to 2.71 Å, 2 B at 2.83 to 2.92 Å and 2 O at 2.91 Å, where O had 1 B at 1.37 Å, 1 Sr at 2.52 Å and 2 Ba at 2.62 to 2.74 Å, and lies 1.0 Å off the site, and one B atom has moved 0.8 Å away from the defect's site. At a charge of −2, with one unpaired electron and 58% of the atoms' spin on one Zr, it has 1 Sr at 2.46 Å, 3 Ba at 2.61 to 2.80 Å, 1 B at 2.88 Å and 3 O at 2.94 Å, where O had 1 B at 1.37 Å, 1 Sr at 2.52 Å and 2 Ba at 2.62 to 2.74 Å (of which 1 B is now 3.25 Å away), and lies 1.0 Å off the site, and one B atom has moved 1.3 Å away from the defect's site.", "The following capture's numbers are only for information, and aren't settled, since the energy of one of its two charges isn't. At a charge of −1 the defect can capture a hole from the valence-band top, which frees 4.23 eV. The atoms then move, by 3.6 amu^½ Å in mass-weighted distance, and give 1.28 eV to phonons, so the emission peaks at 2.94 eV. Of that relaxation, 0.41 eV is the correction for the cell's size, mostly for the ions' polarisation beyond it. The motion and its forces are only those within the cell. By the forces that set off that motion, the phonons' mean energy is 91 meV, and so the Huang–Rhys factor is 14. That makes the band 0.81 eV wide at half its height in the cold, and 0.83 eV at 300 K. The two states' parabolas cross 1.7 eV up, which is the classical barrier to capture without light. Any error in HSE06's gap passes into these energies. This capture is at the level (0/−1), 4.23 eV above the valence-band top and 1.65 eV below the conduction-band bottom. That isn't among the levels above, since the state at a charge of 0 misses being stable by 0.16 eV where it comes nearest. In that state, with one unpaired electron and 50% of the atoms' spin on one B, it has 1 Sr at 2.43 Å, 3 Ba at 2.64 to 2.78 Å, 2 B at 2.71 to 2.83 Å and 2 O at 2.94 Å, where O had 1 B at 1.37 Å, 1 Sr at 2.52 Å and 2 Ba at 2.62 to 2.74 Å, and lies 0.9 Å off the site.", "At a charge of −1, but for the move of the conduction-band bottom to HSE06's, electrons are bound hardly more deeply than in the perfect crystal, if at all, and may lie on the host. So that charge isn't counted. A charge more negative than −1 would be unusual for this defect, and isn't counted. Its last electrons may be trapped on the host's atoms beside it. Whether a charge more negative than +1 is stable isn't known, since that turns on an energy that this method can't give.", "These numbers aren't settled, and are only for information. With the Fermi level at the valence-band top, the formation energy came out at 2.07 eV at a charge of 0, 6.29 eV at −1, 11.73 eV at −2 and 17.84 eV at −3. Counted from the valence-band top, the runs put the level (+1/−1) at 4.39 eV and the level (−1/−2) at 5.43 eV.", "F₂ and O₂ are taken as no richer than at 1000 K and 1 bar, and all else is at 0 K. With the Fermi level less than 2.48 eV above the valence-band top its energy is below zero, so it would form until it had pushed the Fermi level back.", "Only the nearest neighbours are listed, so longer bonds may be left out. HSE06 often makes so wide a gap too narrow, by a few tenths of an eV or, in the widest, by over 2 eV, so levels may lie further from one edge or both than is given, and one just inside the true gap may be missed. The edges' error also passes into the formation energies of charged states, and of those with a shallow or localised carrier."]}, "run_times": {"this_property": ["Our DFT code, r²SCAN single point, 7 runs: from 8 s (32 atoms, 3×3×3 k-mesh) to 96 s (64 atoms, 1 k-point, spin-polarised) on 4 vCPUs, summing to 5.7 min.", "Our DFT code, HSE06 single point with band energies (32 atoms, 3×3×3 k-mesh, bands at 2 k-points): 2.4 min on 16 vCPUs (AMD EPYC).", "Our DFT code, r²SCAN single point with band energies (32 atoms, 54 k-points, bands at 4 k-points): 21 s on 4 vCPUs (Intel Xeon 6975P-C).", "Our DFT code, r²SCAN DFPT Γ-point phonons, permittivity and Born charges with their ground state (32 atoms, 3×3×3 k-mesh, further k-points of its own for the field's response): 65 s on 16 vCPUs (AMD EPYC).", "pydefect, finite-size charge corrections, 22 runs: 2 to 3 s each on 4 vCPUs (AMD EPYC), summing to 50 s.", "Its runs, timed or not, include those on the perfect crystal, and any on an element, but not those behind its hull of competing phases."]}}